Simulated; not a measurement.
{"formula": "LuGa", "space_group": "Cmcm", "property": "optical response and colour of a metal", "method": {"name": "r²SCAN", "program": "dft", "known_error": "In our tests on 21 metals, its reflectance near 633 nm missed the measured one by 4 percentage points in the median, but by 19 to 28 in copper, TiN and AuAl₂, and in an earlier test by 38 in VN."}, "notes": ["The spectrum is that of independent particles, without local fields or spin–orbit coupling. The free electrons' damping isn't calculated, but taken as 0.1 eV. The transitions between bands are smeared by 0.1 eV, and their lifetimes, which would smooth peaks and dips, are left out.", "A reflectance is a flat surface's at normal incidence, and the colour is that of its mirror reflection in daylight. They and ε are means over polarisations. The film is free-standing and has that mean ε, and the sunlight is AM1.5G. The sphere is far smaller than the wavelength, and a value for a range is a mean over photon energy.", "These are the figures of the magnetic order that is given, and can change much with that order. The plasma energy and colour can be far off if the moments are false.", "The lowest plasmon is taken as the first energy at which ε₁ rises through zero with an ε₂ under 2, or under 5 if that zero is sharp. The strongest peak of energy loss can lie far higher. Over 8 eV ε₁ often grazes zero, so the plasmon can be many eV wide, and another zero could have counted. Its energy hasn't been tested against measurement."], "caution": "The crystal's structure or ground state is in some doubt; see the notes after the results.", "values": {"unscreened_plasma_energy_of_free_electrons_eV": 3.76, "least_unscreened_plasma_energy_over_polarisations_eV": 3.14, "polarisation_of_plasmon_and_onset": "along c", "lowest_plasmon_eV": 14.19, "interband_onset_eV": null, "reflectance_percent": {"450 nm": 42, "550 nm": 50, "633 nm": 49, "650 nm": 49}, "permittivity_at_633_nm": {"ε1": 1.2, "ε2": 14}, "interband_ε2": {"0.5 eV": 30, "0.75 eV": 28, "1 eV": 26, "1.25 eV": 21, "1.5 eV": 21, "2 eV": 14, "3 eV": 8.2, "5 eV": 11}, "colour_CIELAB": {"L*": 75, "a*": -2, "b*": 7, "C*": 8}, "sunlight_absorbed_by_an_opaque_piece_percent": 48, "daylight_through_a_10_nm_film_percent": 31, "width_of_hyperbolic_range_eV": 0.0, "absorption_of_a_small_sphere_in_water_um2_per_um3": {"400 to 700 nm": 21, "700 to 1350 nm": 6.6}, "mean_interband_ε2_from_800_to_2500_nm": 25}, "structure": {"cell": {"a": 4.206, "b": 10.52, "c": 3.975}, "sites": [["Lu", "4c", 0, 0.1391, 0.25], ["Ga", "4c", 0, 0.4227, 0.25]], "relaxed_in": "r²SCAN", "starting_structure": "a calculated one from the Materials Project"}, "ground_state": {"method": "r²SCAN", "program": "dft", "energy_above_hull_meV_per_atom": 0, "magnetic_order": "ferromagnetic", "kind_of_order_is_decided_in_this_method": false}, "notes_on_the_results": {"notes": ["The free electrons' plasma energy is 3.76 eV (3.8 along a, 3.1 along b and 4.2 along c). The plasmon is given for light polarised along c, where the crystal conducts best. That polarisation's ε₁ first rises through zero at 2.38 eV, but with an ε₂ of 7.2 that is too damped to count as a plasmon. The lowest zero that is sharp, or has little loss, is the plasmon at 14.19 eV.", "Up to 8 eV, the mean ε₂ of the transitions between bands has a local peak of 11 at 5.0 eV. For light polarised along c, the ε₂ of the transitions between bands is already over 1 at 0.3 eV, the lowest energy that is looked at, so no onset is given. A clear window, in which it stays under 1 just above the plasmon, is looked for only where the plasmon lies under 5 eV.", "At 633 nm, by axis, ε is 2.6 + 15i along a, 5.1 + 17i along b and −4.0 + 11i along c. Depending on the polarisation, it reflects 46% along a, 47% along b and 53% along c, a contrast of 7 points.", "The absorption of a small sphere of it in water has no strong, clear peak between 0.5 and 5 eV, but rises to 42 μm² per μm³ by 5 eV. The sphere's plasmon needs ε₁ near −3.5 and a small ε₂.", "From 0.77 eV to 3.02 eV, ε₁ is negative for one polarisation and positive for another, and that is the widest of several such stretches. But to count as hyperbolic it has to be larger in size than ε₂ in both, and no such range is 0.05 eV wide. Within that stretch it comes nearest at 2.75 eV, where ε is 1.5 + 11i along a, −4.4 + 8.6i along b and 4.0 + 7.9i along c.", "The remaining notes are on the crystal's structure and ground state.", "The magnetic order is undecided, since the lowest states are too close to rank with confidence. DFT often gives a metal weak moments that the real one lacks, so this one's may not be real."]}, "run_times": {"this_property": ["r²SCAN single point with independent-particle optics (4 atoms, 2,496 k-points, 36 empty bands, spin-polarised): 8.8 min on 16 vCPUs (AMD EPYC)."]}}